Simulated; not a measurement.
{"formula": "Ca5Ir3O12", "space_group": "P-62m", "property": "a calculation that gave no result", "of": {"calculation": "magnetocrystalline anisotropy", "settings": {"functional": "r2SCAN", "self-consistent": false}}, "method": {"name": "magnetocrystalline anisotropy, for the crystal as relaxed in r²SCAN", "program": "dft"}, "notes": ["The remaining notes are on the crystal's structure and ground state.", "Without a U, r²SCAN can turn an insulating oxide or halide with moments into a metal.", "The magnetic orders were compared without spin–orbit coupling, which is strong on Ir, and can change which is lowest.", "r²SCAN can give a metal moments that are too large, or that the real one lacks, and can choose the wrong order."], "caution": "The crystal's structure or ground state is in some doubt; see the notes after the results.", "structure": {"cell": {"a": 9.393, "c": 3.205}, "sites": [["Ca", "2c", "1/3", "2/3", 0], ["Ca", "3f", 0.285, 0, 0], ["Ir", "3g", 0.6683, 0, 0.5], ["O", "3f", 0.538, 0, 0], ["O", "3f", 0.8017, 0, 0], ["O", "6k", 0.2058, 0.4452, 0.5]], "relaxed_in": "r²SCAN", "starting_structure": "a calculated one from the Open Quantum Materials Database"}, "ground_state": {"method": "r²SCAN", "program": "dft", "energy_above_hull_meV_per_atom": 0, "magnetic_order": "ferrimagnetic", "kind_of_order_is_decided_in_this_method": false}, "notes_on_the_results": {"notes": ["The anisotropy is not settled, since the spins' response to spin–orbit coupling could not be solved.", "The remaining notes are on the crystal's structure and ground state.", "The magnetic order is undecided, since the lowest states are too close to rank with confidence.", "Spin–orbit coupling takes the ground state's density of states at the Fermi level from 0.15 to 0.20 per eV per atom."]}, "run_times": {"this_calculation": ["r²SCAN single point with force-theorem magnetic anisotropy, stopped by an error (20 atoms, 192 k-points, spin-polarised): 91 s on 16 vCPUs (AMD EPYC)."]}}